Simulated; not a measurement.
{"formula": "Mg2NbIn4", "space_group": "I4/mmm", "property": "Bader charges", "method": {"name": "r²SCAN, with Bader's analysis of the density", "program": "our DFT code", "known_error": "In our tests on over 100 crystals, our DFT code's and VASP's mean charges of an element differed by 0.01 e in the median, and by about 0.3 e at most, in perchlorates, where our DFT code's match a calculation with all the electrons."}, "notes": ["A Bader charge is not an oxidation state: in a salt it's usually smaller, and in an alloy it also counts how the atoms share the space.", "Our own script averages the atoms' charges, and gives any maximum of the density on a bond between two like atoms of a non-metal or metalloid to those atoms.", "Electrons between the atoms, as in an electride, count as an atom's unless the density has a maximum there."], "structure": {"cell": {"a": 6.175, "c": 8.322}, "sites": [["Mg", "4c", 0, 0.5, 0], ["Nb", "2a", 0, 0, 0], ["In", "8f", 0.25, 0.25, 0.25]], "relaxed_in": "r²SCAN", "starting_structure": "a calculated one from the Alexandria database"}, "values": {"mean_charges_e": {"Mg": 1.5, "Nb": 0.08, "In": -0.77}, "mean_basin_volumes_Å3": {"Mg": 7.0, "Nb": 22.6, "In": 30.5}}, "ground_state": {"method": "r²SCAN", "program": "our DFT code", "energy_above_hull_meV_per_atom": 46, "magnetic_order": "none"}, "run_times": {"this_property": ["Our DFT code, r²SCAN single point with Bader charges (7 atoms, 8×8×8 k-mesh): 16 s on 4 vCPUs (AMD EPYC)."]}}